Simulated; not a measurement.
{"formula": "RhPdCuIn", "space_group": "F-43m", "property": "plasma frequency and Fermi velocity", "method": {"name": "r²SCAN", "program": "The DFT code and BoltzTraP2 26.3.1", "known_error": "In our tests on 28 metals, its plasma frequencies missed the measured ones by 13% in the median and were mostly too high, most of all in the magnets Fe and FeSn, at 1.7 and 2.6 times the measured."}, "notes": ["BoltzTraP2 interpolated the bands from 120 irreducible k-points. The sums over the Fermi surface are at 300 K, without spin–orbit coupling. The plasma frequency is Drude's, unscreened. All electrons are taken to have one mean free path λ, which isn't calculated. Correlations that make electrons heavier are left out."], "values": {"plasma_frequency_eV": 5.23, "rms_fermi_velocity_1e5_m_per_s": 9.01, "resistivity_times_mean_free_path_1e-16_ohm_m2": 16.1}, "structure": {"cell": {"a": 6.199}, "sites": [["Rh", "4a", 0, 0, 0], ["Pd", "4b", 0.5, 0.5, 0.5], ["Cu", "4c", 0.25, 0.25, 0.25], ["In", "4d", 0.75, 0.75, 0.75]], "relaxed_in": "r²SCAN", "starting_structure": "a calculated one from the Alexandria database"}, "ground_state": {"method": "r²SCAN", "program": "dft", "energy_above_hull_meV_per_atom": 7, "magnetic_order": "none"}, "notes_on_the_results": {"notes": ["On their own k-mesh, these sums have 0.19 states per eV and atom at the Fermi level."]}, "run_times": {"this_property": ["r²SCAN single point with band energies, 3 runs (4 atoms, 9×9×9 k-mesh): from 8 s (bands at 56 k-points) to 16 s (bands at 320 k-points) on 4 vCPUs (AMD EPYC), summing to 35 s.", "BoltzTraP2, band interpolation and Boltzmann transport, 2 runs (4 atoms, 4 bands): 11 s (56 irreducible k-points) and 13 s (120 irreducible k-points) on 4 vCPUs (Intel Xeon).", "Together these used 3.9 vCPU-minutes."]}}